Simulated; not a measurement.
{"film": "amorphous In–Ga oxide (In:Ga = 3:1)", "defect": "one added H", "method": "Plane-wave PAW DFT in VASP 6.6.1, with the potentials In_d, Ga_d_GW, Zn, O and H, at 450 eV, in a periodic amorphous cell of about 72 metal atoms, made self-consistent at the one k-point (¼, ¼, ¼). Each run begins with a rough one in PBEsol, which in a charged cell gives a BRMIX warning, as it starts from neutral atoms. Every run is a single point at a structure that r²SCAN relaxed in our DFT code, in a cell that a learned potential had quenched. A defect's structure is a minimum from a search about one site. It needn't be the lowest there, nor its charge the stable one. The cell has one defect for about 100 O, and a uniform background cancels any charge. Its O are matched to the perfect film's by the least movement, which also names any vacant site, and a distance from the defect is from the nearest of that site and its H. r²SCAN and LAK are meta-GGAs, and HSE06 is a screened hybrid. A shift is a core electron's binding energy, as XPS sees it, less its element's mean in the perfect cell. An initial-state shift has no hole, and is that of the depth of r²SCAN's 1s level, for the metals too. A shift with the hole comes from the cost in total energy of taking an electron from one atom's O 1s, In 3d, Ga 2p or Zn 2p shell and out of the cell, while the valence electrons relax, without spin, and the atoms and the other core electrons are held. That cost less the 1s level's depth is set against its mean over eight O, or two atoms of that metal, drawn at random from the perfect cell, and the difference is added to the initial-state shift. A defect's cell is aligned with the perfect one on the levels of the half of the atoms that lie furthest from the defect. The atoms described are any hydroxyl's O, the nearest metal to any H on metal and, where electrons are trapped, the nearby metal or pair of metals whose spheres gain most s electrons in r²SCAN. Beside an H, those must also match the metals that hold the electrons in our DFT code. If that leaves no O or no metal, the most changed one is added, which is that within 4 Å whose 1s level the defect moves most, up or down. In, Ga and Zn count as bonded to O within 2.65, 2.35 and 2.5 Å, and to H within 2.45, 2.2 and 2.25, and H to O within 1.3.", "film's_making": "The film is modelled by 8 cubic, periodic and stoichiometric cells of 180 atoms, with no surface and no hydrogen of their own. A learned potential cooled each from a melt, at 10 K/ps from 1,900 to 700 K, at no pressure. r²SCAN relaxed the cells to zero pressure, though a cube keeps a shear stress of about 1 GPa, and aged them: it put a vacancy (neutral, and +2) or a proton at each O, or a hydride beside each metal atom, relaxed, undid that and relaxed again, and kept any form that was over 0.04 eV lower with no O–O or metal–metal bond. A wider search can still find lower ones. A sputtered or ALD film isn't made so, and its structure may differ.", "known_errors": "An initial-state shift can have the wrong sign beside a defect: in our first 450 or so defects, r²SCAN's hole added 0.4 to 1.0 eV at a hydroxyl, and took 0.3 to 1.0 eV from a metal with trapped electrons, 0.2 ± 0.1 from a hydride's metal and 0.1 ± 0.2 from an O beside a vacancy. Beside a charged defect that was alone, with no free carriers, the shifts would be roughly 0.2 eV higher for each positive charge and lower for each negative one, which can be 100% of them, and that isn't added. The few drawn atoms leave the zero of the shifts with a hole unsure by about 0.04 eV, or 8% of a shift of 0.5 eV. In five defects' cells, a cutoff of 600 eV or four k-points moved r²SCAN's shifts by at most 0.01 eV, or 2% of their mean size. Between gases, such shifts were within about 5% of those of PySCF with all electrons, though each metal had only two or three gases. No larger cell was tried, and no second code has repeated a film.", "lab_check": "Against hydroxyls' measured O 1s shifts in eight crystalline hydroxides and oxyhydroxides, r²SCAN's were 14% (0.16 eV) off on average, mostly too small, which passes our bar of 25%. LAK's and HSE06's were 12% off. In amorphous InGaZnO₄, ZnGa₂O₄ and ZnAl₂O₄, seven separations of O 1s from a metal's line, less the same in that metal's own oxide, were 92% (0.23 eV) off in r²SCAN, which misses that bar, though the sources themselves scatter by 0.1 to 0.3 eV. The shifts of metal–metal bonds in GaSe and InSe had the right sign and were 33% too small, but are too few for a test. No shift at a vacancy or a hydride was checked.", "series": "XPS shifts: added H atoms in amorphous In–Ga oxide (In:Ga = 3:1)", "cell": {"name": "cell 7, site 149", "atoms_with_no_defect": "In54 Ga18 O108", "side_Å": 13.26, "film's_density_g/cm³": 6.51}, "charge": "−1", "hydrogen_is": "H on metal", "atoms_within_4_Å_of_the_defect_or_described_below,_by_their_numbers_in_this_cell,_xyz_in_Å": "H 180: 0.00 0.00 0.00; Ga 62: -0.93 -0.91 -0.85; In 17: 1.65 -1.56 -0.15; O 128: 1.89 0.23 -1.29; O 148: -0.38 1.56 1.69; O 140: -0.07 -2.24 1.15; O 149: -2.58 -0.83 0.03; O 85: -1.53 -0.10 -2.37; O 160: 0.12 -2.40 -1.52; In 0: -2.39 0.78 1.60; Ga 71: -0.46 -1.73 2.87; O 127: -2.83 1.85 -0.14; In 28: 0.35 3.35 0.93; O 103: 2.84 1.32 1.67; In 5: 1.05 1.16 3.21; In 8: 3.29 1.48 -0.35; O 134: 3.20 -1.56 1.22; O 96: -2.06 -0.71 3.10; In 43: -3.48 0.61 -1.73; O 179: 2.19 3.29 -0.26", "about_this_form": ["This form came from a search for H on metal, which usually isn't the lowest at this charge: in r²SCAN a hydroxyl beside a metal–metal bond is often lower.", "The film doesn't go back once this defect is undone, so its changes include a lasting rearrangement."], "atoms": [{"line": "O 1s of atom 128", "is": "the most changed O within 4 Å", "neighbours_(and_how_many_O_each_metal_has)": "In at 2.10 Å (5 O), In at 2.13 Å (6 O), In at 2.14 Å (5 O)", "from_the_defect_Å": 2.3, "in_the_perfect_film": "Ga at 1.98 Å (5 O), In at 2.08 Å (4 O), In at 2.38 Å (6 O), In at 2.48 Å (6 O)", "moved_from_there_Å": 0.78, "initial-state_shift_in_r²SCAN_eV": -0.77, "of_which_the_change_from_the_perfect_film_eV": -0.73, "shift_with_the_hole_eV": {"r²SCAN": -1.0, "LAK": -1.02, "HSE06": -1.01}}, {"line": "Ga 2p of atom 62", "is": "the nearest metal to an H on metal", "neighbours": "O at 1.82, 1.88 and 1.94 Å; H at 1.55 Å; nearest metal In at 2.75 Å", "from_the_defect_Å": 1.55, "in_the_perfect_film": "O at 1.86, 1.98, 1.98, 1.98 and 2.03 Å; nearest metal In at 2.83 Å", "moved_from_there_Å": 0.43, "initial-state_shift_in_r²SCAN_eV": -0.04, "of_which_the_change_from_the_perfect_film_eV": -0.3, "shift_with_the_hole_eV": {"r²SCAN": -0.21, "LAK": -0.22, "HSE06": -0.24}}], "other_atoms_within_4_Å": {"columns": "the atom (and its neighbours), its distance from the defect in Å, its initial-state shift in r²SCAN, and the change in that from the perfect film, in eV", "rows": ["In 17 (5 O and 1 H, was 6 O) 2.28 0.17 0.02", "O 148 (In3) 2.33 -0.10 -0.16", "O 140 (In2Ga, was InGa2) 2.52 -0.25 -0.39", "O 149 (In2Ga2) 2.71 0.34 0.09", "O 85 (In2Ga) 2.82 -0.30 0.01", "O 160 (In2Ga2) 2.84 0.35 0.10", "In 0 (6 O) 2.98 -0.12 0.11", "Ga 71 (4 O) 3.39 0.10 -0.16", "O 127 (In3) 3.39 -0.29 -0.01", "In 28 (5 O) 3.49 0.37 -0.02", "O 103 (In4) 3.55 0.10 -0.14", "In 5 (6 O) 3.57 0.29 -0.01", "In 8 (5 O, was 4 O) 3.62 -0.20 -0.39", "O 134 (In4) 3.76 -0.19 0.10", "O 96 (In3Ga) 3.79 0.40 0.04", "In 43 (6 O) 3.93 -0.11 -0.03", "O 179 (In3Ga) 3.96 0.21 -0.20"]}, "initial-state_shifts_in_r²SCAN_of_the_cell's_108_O": {"mean_change_from_the_perfect_film_of_the_11_within_4_Å_eV": -0.12, "greatest_eV": {"here": 0.88, "at_the_same_sites_in_the_perfect_film": 0.94}, "number_over_+0.8_eV": {"here": 1, "at_the_same_sites_in_the_perfect_film": 2}}, "rough_addition_to_the_shifts_beside_the_defect_if_it_were_alone,_with_no_background_or_free_carriers,_as_a_point_charge_in_the_film's_calculated_static_permittivity_eV": -0.17, "mean_seconds_for_one_hole_on_16_vCPUs,_with_the_last_two_starting_from_r²SCAN's_orbitals": {"the start in PBEsol": 290, "r²SCAN": 436, "LAK": 737, "HSE06": 2570}, "run_times": ["r²SCAN ground state, with core levels and field gradients, in VASP, 2 runs (180 to 181 atoms): 654 to 684 s each on 16 vCPUs (AMD EPYC, Intel Xeon).", "single points with a core hole in r²SCAN, then LAK, then HSE06, in VASP, 2 runs (181 atoms): 3,954 to 4,116 s each on 16 vCPUs (AMD EPYC).", "LAK ground state, with core levels and field gradients, in VASP (181 atoms): 911 s on 16 vCPUs (Intel Xeon).", "HSE06 ground state, with core levels and field gradients, in VASP (181 atoms): 4,373 s on 16 vCPUs (AMD EPYC)."]}